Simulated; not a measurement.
{"formula": "Cu2InAlSeS3", "space_group": "P1", "property": "elastic stiffness", "method": {"name": "r²SCAN, from the stresses under strains of about 1% with the atoms relaxed, at 0 K", "program": "dft", "known_error": "In our tests of r²SCAN on semiconductors and insulators without moments, the bulk modulus was typically 6% from the measured one (167 crystals), and the shear modulus 4%, mostly too high (57)."}, "notes": ["The constants are the independent ones, in Voigt's notation, with x along a and y in the plane of a and b.", "The first three moduli are a polycrystal's, as Hill's means of Reuss's and Voigt's bounds, and they give the sound speeds and the Debye temperature. The hydrostatic bulk modulus is a single crystal's, in the limit of zero pressure. The minimum conductivity is Cahill's estimate of what vibrations alone would carry in the same solid fully disordered, at high temperature, and isn't the crystal's.", "An elastically stable crystal can still have unstable vibrations.", "The remaining notes are on the crystal's structure and ground state.", "r²SCAN puts Cu's and Ag's filled d levels too high, so such a compound's gap is typically 0.6 to 1.1 eV too narrow, and can close."], "values": {"bulk_modulus_GPa": 76.3, "shear_modulus_GPa": 30.3, "young_modulus_GPa": 80.4, "poisson_ratio": 0.32, "elastically_stable": true, "elastic_constants_GPa": {"C11": 100, "C12": 62.3, "C13": 64.7, "C22": 101, "C23": 64.8, "C33": 102, "C44": 42.1, "C55": 42.9, "C66": 41.2, "C14": 0.1, "C15": -0.8, "C16": -0.6, "C24": -0.5, "C25": 0.3, "C26": 1.0, "C34": -0.5, "C35": -0.8, "C36": 0.0, "C45": 0.5, "C46": 0.7, "C56": 0.2}, "density_g_per_cm3": 4.49, "hydrostatic_bulk_modulus_GPa": 76.3, "bulk_modulus_bounds_GPa": [76.3, 76.3], "shear_modulus_bounds_GPa": [28.0, 32.7], "universal_anisotropy_index": 0.85, "bulk_over_shear_modulus": 2.52, "young_moduli_along_x_y_z_GPa": [51.7, 52.6, 50.8], "linear_compressibilities_along_x_y_z_per_TPa": [4.6, 4.45, 4.06], "longitudinal_sound_speed_km_per_s": 5.1, "transverse_sound_speed_km_per_s": 2.6, "mean_sound_speed_km_per_s": 2.91, "debye_temperature_K": 317, "minimum_lattice_thermal_conductivity_W_per_m_K": 0.76}, "structure": {"cell": {"a": 5.475, "b": 5.48, "c": 6.693, "alpha": 113.85, "beta": 114.16, "gamma": 90.2}, "sites": [["Cu", "1a", 0, 0, 0], ["Cu", "1a", 0.2052, 0.7333, 0.4714], ["In", "1a", 0.7319, 0.26, 0.4843], ["Al", "1a", 0.4743, 0.516, 0.9921], ["Se", "1a", 0.5916, 0.1204, 0.7517], ["S", "1a", 0.1283, 0.6495, 0.753], ["S", "1a", 0.3371, 0.392, 0.2228], ["S", "1a", 0.8527, 0.8568, 0.2224]], "relaxed_in": "r²SCAN", "starting_structure": "a calculated one from the Open Quantum Materials Database"}, "ground_state": {"method": "r²SCAN", "program": "dft", "energy_above_hull_meV_per_atom": 25, "magnetic_order": "none"}, "run_times": {"this_property": ["r²SCAN relaxation in a fixed cell for the elastic constants, 6 runs (8 atoms, 150 k-points): from 39 s (3 steps) to 2.4 min (5 steps) on 4 vCPUs, summing to 9.8 min.", "r²SCAN relaxation in a fixed cell for the elastic constants, 6 runs (8 atoms, 150 k-points): from 14 s (3 steps) to 42 s (5 steps) on 16 vCPUs, summing to 2.3 min.", "Together these used 76 vCPU-minutes."]}}